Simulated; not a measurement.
{"film": "Co", "face": "Co(0001)", "precursor": "Co(acac)3", "co_reactants": ["SiH4"], "abbreviations": {"Hacac": "acetylacetone (enol), C5H8O2", "acac": "acetylacetonate, C5H7O2"}, "about": "A calculated cycle of thermal atomic layer deposition (ALD), in growth on one face of the film itself, so it says nothing of nucleation on another material. Its values are calculated, and use a measurement only where they say so. The precursor and the process may never have been tried, and volatility wasn't calculated. * marks an adsorbed species, (g) a gas and (s) a solid. Formulas show which atoms are joined, and no multiple bonds.", "caveat": "In rev-vdW-DF2's tests of this slab with Cl, CO and an adatom, a finer k-mesh than the energies' moved an energy of adsorption by up to 0.02 eV (1.2%), a wider cell (where the site was the same) by 0.01 eV (0.7%), and more held layers by 0.02 eV (0.9%), where the percentages are of those energies' mean size. r²SCAN+rVV10 makes the clean slab a stronger magnet than rev-vdW-DF2 does (1.80 μB an atom against 1.67), and can stand apart on it: counted from CH₄ and H₂, it puts a C atom 0.67 eV higher, against at most 0.13 on the pure metals without spin.", "series": ["Thermal ALD on Co(0001) with SiH4, in which the metal's precursor changes", "Thermal ALD on Co(0001) from Co(acac)3, in which the co-reactant changes", "Thermal ALD from Co(acac)3 and SiH4, in which the film or its face changes"], "conditions": "Co(acac)3 at 10 Pa for 2 s, then SiH4 at 100 Pa for 10 s, each followed by 5 s in vacuum.", "method": {"slab": "The slab was cut from the crystal at rev-vdW-DF2's lattice (a = 2.478, c = 4.003 Å), and is 6.0 Å thick, with its lowest 50% of atoms held. It's a magnet in rev-vdW-DF2, with up to 1.7 μB on an atom, and the learned potentials that proposed its structures take no spin.", "dft": "Plane-wave PAW DFT in our DFT code. Each adsorbed fragment and each step was calculated alone on a slab about 11 to 14 Å wide. Learned potentials proposed poses and paths, and rev-vdW-DF2 gave the structures and the adsorbates' harmonic vibrations. r²SCAN+rVV10, optB88-vdW and RPBE are single points on those. optB88-vdW is close kin to rev-vdW-DF2, so their agreement shows little. RPBE has no dispersion, and can leave a molecule unbound on those structures, which acts as a false barrier to its landing, so its kinetics means little for bulky precursors.", "network": "The steps were listed by rule: the loss of each ligand, the scissions of small fragments, chosen transfers of H and of ligands, and the ways to volatile products. A step outside that list may be faster. A metal complex or silane that any of our cycles doses is taken only in the pose in which it lands, even where a step makes it on the face. Some have a form that is lower by 0.2 to about 2 eV, so such a step can be far too slow. A larger ligand breaks down only by the one or two routes that a rough search with the learned potential PET-MAD found easiest, and takes H in one order. That choice matters: for one Ru precursor, adding other cycles' carbon fragments cut the growth 7 to 600 times, and the precursor's own deposition thousands of times.", "rates": "Harmonic transition-state theory, on the adsorbates' own modes less a saddle's lowest, with those under 50 cm⁻¹ raised to that, and ideal gases with their full entropy. There's no tunnelling, and equivalent paths count once. Diffusion and a molecule's landing in its adsorbed state are assumed to have no barrier. An atom joins or leaves a solid, with no barrier, as a bare adatom. On a flat face a lone one usually lies well above the solid, so the last ligand may leave more easily at a real step or island. A metal atom can also do so with one of the face's O, as at a kink, and in a further run with one halogen. Either can give etching, which may or may not be real. Where DFT's layers of a compound film's own elements, or of Al or Zn, gather into islands, atoms also pass straight between those and the solids, which can speed etching as well as growth, though a step's values are a lone adatom's. Other atoms first have to leave theirs.", "simulation": "Our own mean-field rate equations, with 15 sites a nm² and nothing fitted to measurements, ran from the clean face for up to 100 cycles. Residues can go on building up for thousands, so even a growth that isn't marked as still changing may later fall, or stop. By-products never return, one with a metal, Si or B but no C or H leaves no faster than its vapour pressure in that functional allows (where it isn't also a reactant, and the calculated solids and 100 Pa of O2 can make it up; RPBE's is often many powers of ten above the others', and can give false etching), and the face keeps its structure. In a cycle, residues stay on top and block the face, and a solid that their chemical potentials favour is only noted. The precursor was also run by itself, on the steps that all its cycles on this face share, and once more with its metal's carbides, nitrides, oxides and phosphides free to grow and one atomic layer of the film within reach. Any carbon of its own can also become graphite, with no barrier, in a third such run, and in no other. In those three its own O, and its N except on a nitride, are crowded as its other fragments are. No other solid has a surface of its own, so the model can miss the growth of an oxide that ends a real window. The cycles ended sooner only where they repeated exactly, or were very slow to integrate. Any others are marked as still changing if their deposit varied by over 5% plus 0.005 atoms a nm² in the last 30, unless they swing. A swing's mean can depend on the time steps. Si or B that nothing takes up stays adsorbed, so its dose limits itself by assumption. Bare foreign adatoms that are under 1e-20 a site name no solid, unless the face also holds islands of them, or bare carbon chains.", "crowding": "A fragment's binding weakens as in DFT's layers of it, or of one with the same two or more atoms other than H, and steeply beyond the densest, which a small cell can make too sharp for a large ligand. Any other, and NH3, is raised by the layer's spreading pressure times its van der Waals footprint, and if it's volatile by at most its binding. Any attraction in DFT's layers is left out, unless single atoms gather into islands. A gas with a calculated vapour pressure counts as volatile above 1e-4 Pa, a sharp switch that can itself start or stop the growth. Only this cycle's own layers lend their curves, so another cycle on this face may crowd the same fragment differently. A molecule that may lie on top of the layer takes almost no room, so one that evaporates slowly can pile up past a layer. A metal complex's saddle is raised as its reactants are, and any other by the mean of its two sides. There are no hydrogen bonds between unlike species, so NH3 and H2O are hindered too much. In 5678 of our rev-vdW-DF2 calculations of a fragment or a saddle in a layer of another, made after this rule was chosen, the mean rise was 0.52 eV, and 0.80 eV by this rule, whose mean error was 0.50 eV (77% of the rises' mean size). 40% of those layers were of O, CO, Cl or F, and 75% on pure metals. A full layer can jam, since a step's products need their whole size in it, which can give a false lack of growth. Growth can be very sensitive to those sizes: making one residue 7% smaller cut one cycle's a hundredfold, and giving fragments that differ only in H their own sizes, in place of one, moved some onsets by over 200 K, in several functionals alike. The model also assumes that H crowds only H, that bare metal atoms crowd only each other, that a co-reactant's own O, N, halogen, Si, B, Al or Zn species crowd only each other (but for O beside a halide or oxide precursor), and that all the rest crowd each other. In DFT's layers those groups do crowd each other. The assumption stands in for a real layer's defects and for reactions on top of it, so the groups' amounts can add up to more than a real face holds. One further run has a single group. Where a layer was calculated in two cells, and its lone fragment binds more strongly in the wider one than in the narrower, that gain is left out, as is any smaller repulsion."}, "checks_against_measurements": ["This model missed our pass mark against published processes (70% of each outcome right, and temperatures within 50 K, better than guessing their median and 75% in order). So did an earlier version, whose cases guided its changes. It ran at its own doses, on flat faces, and is fitted to no case, but wasn't built blind to any. Growth counted, self-limited or not, at any temperature that the paper tried, unless one foreign solid stayed favoured. The figures are rev-vdW-DF2's. Its new cases are too few for a pass. Of 6 processes that grew the metal, it grew it in 3, but all of those are just old cases with one more dose. In 6 that grew an oxide or a nitride, it grew no metal, but nothing else either. For 7 precursors, its temperatures of decomposition were a mean 219 K from the published ones (42% of the absolute temperature; +162 K with its sign), or 120 K (23%; +40 K) if their carbon can become graphite, against 85 K for guessing their median. Many of the published ones are only upper bounds, and one is disputed. On the old cases, which are no test of the changes, it grew the metal in 19 of the 24 that did (RPBE in 4, and rev-vdW-DF2 in 2 if every adsorbate crowds every other), and wrongly in 3 of the 11 that didn't. It was off by 78 K (16%; +58 K) in 18 lowest reported temperatures of growth, against 47 K for guessing, and by 267 K (50%; +255 K) in 8 of decomposition, or 126 K (24%; +37 K) with graphite, against 86 K. Temperatures outside 50 to 650 °C count as those ends, and without graphite 9 of the 15 precursors didn't decompose below 650 °C. Most of the processes that grew the metal burn the ligands of Ru, Rh or Ir, and none confirms the model's growth from a chloride, or of a silicide or an aluminide.", "The model also missed our pass mark on published processes for Co, Cu, Ni, Pt, W and four nitrides, with no silicide or aluminide among them. They were listed beforehand, but the model was then changed after runs on closely related cycles, and a few weren't calculated. In rev-vdW-DF2 it grew the metal in 13 of 15 that did (7 if every adsorbate crowds every other, and 4 in RPBE), though two of those were only a Cu precursor's own decomposition. The count stayed at 13 until more of nitrogen's steps were added, which made it 14, but that came after these results had been seen, so the gain is no test. It grew the metal in just 2 of 12 more that had been set aside as poorer tests. It grew a conducting nitride in 2 of 10 that did, and only from 450 °C. Of 28 that gave an oxide, another nitride or nothing, it wrongly grew the conductor in 11 (4 with that crowding), and nothing in 14. With O₂ or O₃ as the only co-reactant, all 12 processes of Co, Cu, Ni and W really gave oxides, but it gave the metal in 7. It was off by a mean 122 K (23% of the absolute temperature; +89 K with its sign) in 11 lowest reported temperatures of growth, most of all on the nitrides, against 79 K for guessing their median. In 11 temperatures of decomposition, many only bounds and none on Cu or Ni, it was off by 264 K (51%; +264 K), or 135 K (26%; +84 K) with graphite, against 66 K. Those figures count as 650 °C the 2 that didn't grow below that, and the 7 that didn't decompose (1 with graphite).", "Against the tabulated enthalpies of 26 whole reactions of 12 precursors (halides, carbonyls and RuO₄), for each molecule of precursor, the mean absolute error was 1.57 eV (47% of the mean size) in rev-vdW-DF2, 1.59 (47%) in r²SCAN+rVV10, 1.94 (57%) in optB88-vdW and 1.76 (52%) in RPBE. Every one was too far uphill in every method, so the methods' spread doesn't show this error. VASP repeated three of them in all but RPBE, and was a further 0.05 to 0.36 eV uphill (2% to 13% of the error). In rev-vdW-DF2, 93 differences between them of over 0.3 eV (5.1 on average) were 15% off, and 95% had the right sign. So rev-vdW-DF2 missed our pass mark (0.5 eV and 15%). For 3 that burn two precursors' ligands, the mean absolute error was 5.53 eV (8.9% of the mean size) in rev-vdW-DF2, 4.46 (7.1%) in r²SCAN+rVV10, 5.67 (9.1%) in optB88-vdW and 4.88 (7.8%) in RPBE. So rev-vdW-DF2 missed our pass mark (the same).", "Against 15 barriers of small molecules on Ru, Rh, Ir and NiAl, derived from measurements (three are those of functionals that match molecular beams, one of them RPBE), the mean absolute error was 0.41 eV (46% of the mean size) in rev-vdW-DF2, 0.50 (55%) in r²SCAN+rVV10, 0.35 (39%) in optB88-vdW and 0.16 (18%) in RPBE. On average rev-vdW-DF2 put the 7 from the gas 0.56 eV (77%) too low, the 5 splittings on the surface 0.29 eV (31%) too low and the 3 recombinations 0.28 eV (22%) too high. In rev-vdW-DF2, 29 differences between them of over 0.2 eV (0.87 on average) were 58% off, and 86% had the right sign. So rev-vdW-DF2 missed our pass mark (0.2 eV and 25%, with differences under 50% off and 85% right in sign). RPBE met it. Trends between faces are barely tested. No measured case had a halogen, a precursor or a large ligand, or was on Mo or a silicide.", "Against 9 binding energies of H, O and small molecules on Ru, Rh and Ir, derived from measurements, the mean absolute error was 0.33 eV (29% of the mean size) in rev-vdW-DF2, 0.49 (43%) in r²SCAN+rVV10, 0.33 (29%) in optB88-vdW and 0.29 (25%) in RPBE. In rev-vdW-DF2, all of them were too strong. RPBE's error is mostly that of NH₃ and two alkanes, which it binds too weakly or not at all. In rev-vdW-DF2, 7 differences between them of over 0.2 eV (0.61 on average) were 25% off, and 100% had the right sign. So rev-vdW-DF2 missed our pass mark (0.2 eV and 25%, with differences under 50% off and 85% right in sign). Trends between faces are barely tested. No measured case had a halogen, a precursor or a large ligand, or was on Mo or a compound."], "this_network": {"fragments": 69, "steps": {"with a saddle": 83, "with no saddle on their lowest proposed path": 5, "with an estimated top": 8, "dropped, since a fragment of theirs falls apart by itself": 2}, "layers": 14}, "how_steps_are_given": "Each functional's list is the reaction energy and the barrier (electronic, in eV), and log10 of the rate constant per second at 200, 300 and 400 °C. All are for the bare face, and count from reactants that lie apart, so crowding changes them. A rate is the constant times each reactant's coverage, and a landing's is for one site at its dose's pressure. The bonds and the prefactor are rev-vdW-DF2's, and the prefactor goes with the electronic barrier at 300 °C. The lists of fastest steps rank only scissions, chosen transfers and desorption, and not additions or most other reverse steps, which may be faster.", "cycle": {"simulation": "rev-vdW-DF2's at 400 °C", "outcome": "no growth of Co, with solid Si favoured", "route": "A closed route for one unit of film, which doesn't run at any useful rate. It's pieced together from the commonest steps in any of that simulation's cycles, with a preference for taking up a co-reactant and for ordinary by-products.", "net": {"reaction": "Co(acac)3(g) + 33/14 SiH4(g) → Co(s) + 33/14 SiH3OC(CH3)(CHC(CH3)(O))(g) + 15/14 CH3CCH(g) + 9/7 H2O(g)", "electronic energy, and free energy at 200, 300 and 400 °C with each gas at 1 bar, in eV": {"rev-vdW-DF2": [1.35, -0.09, -0.41, -0.72], "r²SCAN+rVV10": [1.75, 0.31, -0.01, -0.32], "optB88-vdW": [1.58, 0.14, -0.17, -0.49], "RPBE": [0.81, -0.63, -0.95, -1.26]}, "agreement": "The functionals agree on the sign at 300 °C, where they differ by up to 0.94 eV, or 244% of its mean size.", "by_other_methods": {"about": "Enthalpy at 298 K, partly from measurement. The gases and the solid's free atoms are in each method, in Gaussians, with rev-vdW-DF2's vibrations. The atoms condense by their elements' measured enthalpies of sublimation (CRC Handbook, 2000), and a compound forms from its elements in rev-vdW-DF2. It has no spin–orbit coupling, whose lowering of a heavy atom would put deposition further downhill. No rate or simulation uses it. Against the tabulated enthalpies of 12 reductions of gaseous halides and oxides by H₂, the mean absolute error was 0.46 eV (20% of the mean size) in ωB97M-V, 0.55 (23%) in ωB97M(2) and 0.35 (15%) in CCSD(T). So ωB97M-V missed our pass mark (0.5 eV and 15%). On the 26 reactions by which the slabs' methods were checked, the mean absolute error was 0.72 eV (21% of the mean size) in ωB97M-V, 0.85 (25%) in ωB97M(2) and 0.32 (9.4%) in CCSD(T). On the 3 that burn ligands, the mean absolute error was 1.68 eV (2.7% of the mean size) in ωB97M-V, 1.68 (2.7%) in ωB97M(2) and 0.32 (2.1%) in CCSD(T) (on the 1 that gave a value). No scored case had Rh or Ir. The double hybrid ωB97M(2) can break down on Ni and Co complexes: it gives 4.0 eV for Ni(CO)4 → Ni + 4 CO, over twice CCSD(T)'s 1.9. No scored case had Co.", "enthalpy_at_25_°C_eV": {"ωB97M-V": 0.46, "ωB97M(2)": 1.51}}}, "doses": [{"dose": "Co(acac)3", "sum": "Co(acac)3(g) + 36/7 CHCC* + 33/14 Si* → Co(s) + 33/14 SiH3OC(CH3)(CHC(CH3)(O))(g) + 9/7 H2O(g) + 261/14 C*", "steps": [{"step": "Co(acac)3(g) → Co(acac)3*", "rev-vdW-DF2": [-2.61, 0.0, 3.6, 3.6, 3.6], "r²SCAN+rVV10": [-3.41, 0.0, 3.6, 3.6, 3.6], "optB88-vdW": [-2.55, 0.0, 3.6, 3.6, 3.6], "RPBE": [1.96, 1.96, -24.6, -21.2, -18.7]}, {"step": "Co(acac)3* → Co(acac)2* + acac*", "note": "Its lowest proposed path only rose, with no saddle, so the barrier is a lower bound for that path.", "rev-vdW-DF2": [-0.54, 0.28, 9.9, 10.4, 10.7], "r²SCAN+rVV10": [-0.17, 0.4, 8.6, 9.3, 9.8], "optB88-vdW": [-0.4, 0.27, 10.0, 10.5, 10.8], "RPBE": [-0.06, 0.15, 11.2, 11.5, 11.7], "log10_prefactor": 12.8}, {"step": "Co(acac)2* → Co(CH3C(O)CHC(CH2)O)(acac)* + H*", "rev-vdW-DF2": [-0.37, 0.32, 10.5, 10.9, 11.2], "r²SCAN+rVV10": [-0.37, 0.38, 9.9, 10.4, 10.7], "optB88-vdW": [-0.29, 0.43, 9.4, 10.0, 10.4], "RPBE": [-0.11, 0.6, 7.6, 8.5, 9.1], "bonds_at_the_saddle": "C–H 1.46 Å", "log10_prefactor": 13.7}, {"step": "Co(CH3C(O)CHC(CH2)O)(acac)* → Co(acac)* + CH3C(O)CHC(CH2)O*", "note": "Its lowest proposed path only rose, with no saddle, so the barrier is a lower bound for that path.", "rev-vdW-DF2": [0.42, 0.75, 6.0, 7.2, 8.1], "r²SCAN+rVV10": [0.27, 0.29, 10.9, 11.3, 11.6], "optB88-vdW": [0.57, 0.84, 5.0, 6.5, 7.5], "RPBE": [0.26, 0.73, 6.1, 7.4, 8.2], "log10_prefactor": 13.8}, {"step": "Co(acac)* → Co* + acac*", "rev-vdW-DF2": [0.09, 0.54, 6.2, 7.2, 8.0], "r²SCAN+rVV10": [-0.03, 0.57, 5.8, 6.9, 7.7], "optB88-vdW": [0.08, 0.52, 6.4, 7.4, 8.1], "RPBE": [0.09, 0.63, 5.3, 6.5, 7.3], "bonds_at_the_saddle": "Co–O 2.71 Å", "log10_prefactor": 12.0}, {"step": "CH3C(O)CHC(CH2)O* → CH2C(O)CHC(CH2)O* + H*", "times": "9/14", "rev-vdW-DF2": [-0.13, 0.78, 6.0, 7.2, 8.1], "r²SCAN+rVV10": [-0.29, 0.96, 4.1, 5.7, 6.8], "optB88-vdW": [-0.01, 0.84, 5.4, 6.7, 7.7], "RPBE": [0.14, 0.9, 4.7, 6.2, 7.2], "bonds_at_the_saddle": "C–H 1.51 Å", "log10_prefactor": 14.1}, {"step": "CH2C(O)CHC(CH2)O* → CH2C(O)CHC(CH)O* + H*", "times": "9/14", "rev-vdW-DF2": [0.21, 0.79, 6.2, 7.5, 8.4], "r²SCAN+rVV10": [0.13, 0.98, 4.2, 5.8, 7.0], "optB88-vdW": [0.27, 0.86, 5.5, 6.9, 7.8], "RPBE": [0.32, 0.91, 4.9, 6.4, 7.5], "bonds_at_the_saddle": "C–H 1.76 Å", "log10_prefactor": 14.5}, {"step": "CH2C(O)CHC(CH)O* → CH2C(O)CHC(C)O* + H*", "times": "9/14", "rev-vdW-DF2": [0.07, 0.61, 7.7, 8.7, 9.4], "r²SCAN+rVV10": [0.25, 0.79, 5.8, 7.1, 8.0], "optB88-vdW": [0.12, 0.66, 7.1, 8.2, 9.0], "RPBE": [0.15, 0.7, 6.7, 7.8, 8.7], "bonds_at_the_saddle": "C–H 1.65 Å", "log10_prefactor": 14.0}, {"step": "CH2C(O)CHC(C)O* → CH2C(O)CHCC* + O*", "times": "9/14", "rev-vdW-DF2": [-0.54, 0.99, 3.2, 5.0, 6.3], "r²SCAN+rVV10": [-0.34, 0.92, 4.0, 5.7, 6.8], "optB88-vdW": [-0.6, 0.98, 3.4, 5.2, 6.4], "RPBE": [-0.66, 1.08, 2.3, 4.3, 5.6], "bonds_at_the_saddle": "C–O 1.89 Å", "log10_prefactor": 13.8}, {"step": "CH2C(O)CHCC* → CCCHCO* + CH2*", "times": "9/14", "rev-vdW-DF2": [0.35, 0.65, 7.2, 8.3, 9.0], "r²SCAN+rVV10": [0.61, 0.66, 7.1, 8.2, 9.0], "optB88-vdW": [0.42, 0.73, 6.3, 7.5, 8.4], "RPBE": [0.44, 0.76, 6.0, 7.3, 8.2], "bonds_at_the_saddle": "C–C 1.97 Å", "log10_prefactor": 14.0}, {"step": "CCCHCO* → CHCC* + CO*", "times": "9/14", "rev-vdW-DF2": [-0.33, 0.53, 8.2, 9.2, 9.9], "r²SCAN+rVV10": [-0.25, 0.49, 8.7, 9.6, 10.2], "optB88-vdW": [-0.3, 0.53, 8.2, 9.2, 9.9], "RPBE": [-0.38, 0.32, 10.5, 11.0, 11.4], "bonds_at_the_saddle": "C–C 1.68 Å", "log10_prefactor": 13.9}, {"step": "CHCC* → C2* + CH*", "times": "81/14", "rev-vdW-DF2": [0.15, 1.06, 1.6, 3.6, 4.9], "r²SCAN+rVV10": [0.31, 1.14, 0.8, 2.8, 4.3], "optB88-vdW": [0.1, 1.03, 1.9, 3.8, 5.1], "RPBE": [0.17, 1.09, 1.3, 3.3, 4.7], "bonds_at_the_saddle": "C–C 2.19 Å", "log10_prefactor": 12.9}, {"step": "C2* → 2 C*", "times": "81/14", "rev-vdW-DF2": [0.29, 1.45, -2.0, 0.7, 2.5], "r²SCAN+rVV10": [1.29, 2.15, -9.4, -5.5, -2.7], "optB88-vdW": [0.31, 1.49, -2.4, 0.3, 2.2], "RPBE": [0.58, 1.64, -4.0, -1.0, 1.1], "bonds_at_the_saddle": "C–C 1.90 Å", "log10_prefactor": 13.4}, {"step": "CO* → C* + O*", "times": "9/14", "rev-vdW-DF2": [0.54, 2.28, -11.9, -7.7, -4.8], "r²SCAN+rVV10": [0.79, 2.39, -13.0, -8.7, -5.6], "optB88-vdW": [0.55, 2.31, -12.1, -7.9, -5.0], "RPBE": [0.97, 2.62, -15.5, -10.7, -7.3], "bonds_at_the_saddle": "C–O 1.80 Å", "log10_prefactor": 12.4}, {"step": "CH2* → CH* + H*", "times": "9/14", "rev-vdW-DF2": [-0.38, 0.19, 11.6, 11.9, 12.1], "r²SCAN+rVV10": [-0.24, 0.37, 9.7, 10.3, 10.7], "optB88-vdW": [-0.37, 0.22, 11.3, 11.6, 11.8], "RPBE": [-0.31, 0.25, 11.0, 11.4, 11.6], "bonds_at_the_saddle": "C–H 1.58 Å", "log10_prefactor": 13.5}, {"step": "CH* → C* + H*", "times": "45/7", "rev-vdW-DF2": [0.28, 1.03, 3.3, 5.1, 6.3], "r²SCAN+rVV10": [0.4, 1.22, 1.3, 3.4, 4.9], "optB88-vdW": [0.33, 1.09, 2.7, 4.5, 5.9], "RPBE": [0.44, 1.2, 1.6, 3.6, 5.1], "bonds_at_the_saddle": "C–H 1.66 Å", "log10_prefactor": 14.2}, {"step": "CH3C(O)CHC(CH2)O* + H* → acac*", "times": "5/14", "rev-vdW-DF2": [0.12, 0.96, 3.3, 5.2, 6.5], "r²SCAN+rVV10": [0.06, 0.99, 3.1, 5.0, 6.3], "optB88-vdW": [0.0, 0.94, 3.6, 5.4, 6.7], "RPBE": [-0.15, 0.87, 4.3, 6.0, 7.2], "bonds_at_the_saddle": "C–H 1.54 Å", "log10_prefactor": 13.7}, {"step": "Si* + H* → SiH*", "times": "33/14", "rev-vdW-DF2": [0.16, 6.2, 7.5, 8.4], "r²SCAN+rVV10": [0.1, 0.6, 7.0, 8.1, 8.9], "optB88-vdW": [0.11, 0.63, 6.7, 7.9, 8.7], "RPBE": [-0.01, 0.54, 7.7, 8.7, 9.4], "bonds_at_the_saddle": "Si–H 1.54 Å", "log10_prefactor": 13.4}, {"step": "SiH* + 2 H* → SiH3*, with no saddle by assumption", "times": "33/14", "note": "Many starts of SiH3* fell apart as they relaxed on the learned potential PET-MAD, so the simulation lets it split and rejoin with no saddle, beside any path that has one. DFT didn't test that.", "reaction_energy_eV": {"rev-vdW-DF2": 0.42, "r²SCAN+rVV10": 0.36, "optB88-vdW": 0.41, "RPBE": 0.39}}, {"step": "acac* + SiH3* → SiH3OC(CH3)(CHC(CH3)(O))*", "times": "33/14", "note": "Its top isn't a converged saddle, but is held where a learned potential's was. In DFT further bonds parted beyond its top.", "rev-vdW-DF2": [1.91, 2.01, -7.9, -3.9, -1.1], "r²SCAN+rVV10": [1.95, 2.17, -9.7, -5.3, -2.3], "optB88-vdW": [1.52, 1.64, -4.0, -0.6, 1.7], "RPBE": [0.91, 0.91, 4.8, 6.8, 8.2], "log10_prefactor": 13.8}, {"step": "SiH3OC(CH3)(CHC(CH3)(O))* → SiH3OC(CH3)(CHC(CH3)(O))(g)", "times": "33/14", "rev-vdW-DF2": [0.89, 0.89, 7.9, 9.5, 10.6], "r²SCAN+rVV10": [1.18, 1.18, 4.9, 7.0, 8.4], "optB88-vdW": [1.04, 1.04, 6.4, 8.2, 9.5], "RPBE": [-0.5, 0.0, 13.0, 13.1, 13.1], "log10_prefactor": 17.3}, {"step": "Co* → Co(s)", "reaction_energy_eV": {"rev-vdW-DF2": -1.03, "r²SCAN+rVV10": -0.95, "optB88-vdW": -0.98, "RPBE": -0.94}}, {"step": "H* + O* → OH*", "times": "18/7", "rev-vdW-DF2": [0.31, 1.31, 0.2, 2.6, 4.2], "r²SCAN+rVV10": [0.12, 1.26, 0.7, 3.0, 4.6], "optB88-vdW": [0.29, 1.35, -0.2, 2.3, 4.0], "RPBE": [0.24, 1.27, 0.6, 2.9, 4.6], "bonds_at_the_saddle": "O–H 1.31 Å", "log10_prefactor": 14.1}, {"step": "2 OH* → H2O* + O*", "times": "9/7", "rev-vdW-DF2": [0.37, 0.66, 7.1, 8.1, 8.9], "r²SCAN+rVV10": [0.84, 0.95, 3.9, 5.5, 6.7], "optB88-vdW": [0.37, 0.66, 7.1, 8.2, 8.9], "RPBE": [0.16, 0.56, 8.1, 9.0, 9.6], "bonds_at_the_saddle": "O–H 1.42 Å, H–O 1.09 Å", "log10_prefactor": 13.9}, {"step": "H2O* → H2O(g)", "times": "9/7", "rev-vdW-DF2": [0.44, 0.44, 10.8, 11.4, 11.8], "r²SCAN+rVV10": [0.55, 0.55, 9.6, 10.4, 11.0], "optB88-vdW": [0.45, 0.45, 10.7, 11.3, 11.7], "RPBE": [0.05, 0.05, 13.0, 13.1, 13.1], "log10_prefactor": 15.3}]}, {"dose": "SiH4", "sum": "33/14 SiH4(g) + 261/14 C* → 15/14 CH3CCH(g) + 36/7 CHCC* + 33/14 Si*", "steps": [{"step": "SiH4(g) → SiH4*", "times": "33/14", "rev-vdW-DF2": [-1.9, 0.0, 5.2, 5.1, 5.1], "r²SCAN+rVV10": [-2.02, 0.0, 5.2, 5.1, 5.1], "optB88-vdW": [-1.65, 0.0, 5.2, 5.1, 5.1], "RPBE": [-1.03, 0.0, 5.2, 5.1, 5.1]}, {"step": "SiH4* → SiH* + 3 H*, with no saddle by assumption", "times": "33/14", "note": "Many starts of SiH4* fell apart as they relaxed on the learned potential PET-MAD, so the simulation lets it split and rejoin with no saddle, beside any path that has one. DFT didn't test that.", "reaction_energy_eV": {"rev-vdW-DF2": -0.74, "r²SCAN+rVV10": -0.64, "optB88-vdW": -0.73, "RPBE": -0.69}}, {"step": "SiH* → Si* + H*", "times": "33/14", "rev-vdW-DF2": [-0.16, 7.9, 8.8, 9.5], "r²SCAN+rVV10": [-0.1, 0.5, 8.0, 8.9, 9.6], "optB88-vdW": [-0.11, 7.9, 8.8, 9.5], "RPBE": [0.01, 0.55, 7.5, 8.5, 9.2], "bonds_at_the_saddle": "Si–H 1.54 Å", "log10_prefactor": 13.3}, {"step": "C* + H* → CH*", "times": "87/14", "rev-vdW-DF2": [-0.28, 0.75, 5.6, 7.0, 8.0], "r²SCAN+rVV10": [-0.4, 0.82, 4.9, 6.4, 7.5], "optB88-vdW": [-0.33, 0.76, 5.5, 7.0, 8.0], "RPBE": [-0.44, 0.75, 5.6, 7.0, 8.0], "bonds_at_the_saddle": "C–H 1.66 Å", "log10_prefactor": 13.7}, {"step": "2 C* → C2*", "times": "87/14", "rev-vdW-DF2": [-0.29, 1.16, 1.1, 3.2, 4.8], "r²SCAN+rVV10": [-1.29, 0.87, 4.3, 5.9, 7.0], "optB88-vdW": [-0.31, 1.18, 0.9, 3.1, 4.6], "RPBE": [-0.58, 1.06, 2.2, 4.2, 5.5], "bonds_at_the_saddle": "C–C 1.90 Å", "log10_prefactor": 13.5}, {"step": "C2* + CH* → CHCC*", "times": "87/14", "rev-vdW-DF2": [-0.15, 0.91, 3.1, 4.8, 6.0], "r²SCAN+rVV10": [-0.31, 0.83, 3.9, 5.5, 6.6], "optB88-vdW": [-0.1, 0.93, 2.9, 4.6, 5.9], "RPBE": [-0.17, 0.92, 3.0, 4.7, 5.9], "bonds_at_the_saddle": "C–C 2.19 Å", "log10_prefactor": 12.8}, {"step": "CHCC* + H* → CH2CC*", "times": "15/14", "rev-vdW-DF2": [-0.12, 0.74, 5.3, 6.7, 7.7], "r²SCAN+rVV10": [-0.09, 0.88, 3.7, 5.4, 6.6], "optB88-vdW": [-0.21, 0.71, 5.6, 6.9, 7.9], "RPBE": [-0.33, 5.9, 7.2, 8.1], "bonds_at_the_saddle": "C–H 1.62 Å", "log10_prefactor": 13.2}, {"step": "CH2CC* + H* → CH3CC*", "times": "15/14", "rev-vdW-DF2": [-0.25, 0.47, 8.0, 8.9, 9.6], "r²SCAN+rVV10": [-0.26, 0.49, 7.8, 8.7, 9.4], "optB88-vdW": [-0.32, 0.49, 7.7, 8.7, 9.4], "RPBE": [-0.45, 0.48, 7.9, 8.8, 9.5], "bonds_at_the_saddle": "C–H 1.58 Å", "log10_prefactor": 13.1}, {"step": "CH3CC* + H* → CH3CCH*", "times": "15/14", "rev-vdW-DF2": [-0.22, 0.68, 6.5, 7.7, 8.6], "r²SCAN+rVV10": [-0.29, 0.84, 4.7, 6.3, 7.4], "optB88-vdW": [-0.24, 0.69, 6.3, 7.6, 8.5], "RPBE": [-0.27, 0.72, 6.0, 7.4, 8.3], "bonds_at_the_saddle": "C–H 1.68 Å", "log10_prefactor": 13.7}, {"step": "CH3CCH* → CH3CCH(g)", "times": "15/14", "rev-vdW-DF2": [2.81, 2.81, -12.2, -7.0, -3.5], "r²SCAN+rVV10": [2.99, 2.99, -14.1, -8.6, -4.8], "optB88-vdW": [2.65, 2.65, -10.5, -5.7, -2.3], "RPBE": [1.75, 1.75, -0.9, 2.3, 4.4], "log10_prefactor": 17.7}]}]}, "competing_reactions": {"fastest_steps_of_each_reactant_and_ligand": {"Co(acac)3*": [{"step": "Co(acac)3* → Co(CH3C(O)CHC(CH2)O)(acac)2* + H*, with no saddle by assumption", "note": "Many starts of Co(acac)3* fell apart as they relaxed on the learned potential PET-MAD, so the simulation lets it split and rejoin with no saddle, beside any path that has one. DFT didn't test that.", "reaction_energy_eV": {"rev-vdW-DF2": -0.24, "r²SCAN+rVV10": -0.44, "optB88-vdW": -0.18, "RPBE": -0.1}}, {"step": "Co(acac)3* → Co(acac)2* + acac*", "values": "as above"}, {"step": "Co(acac)3* → Co(CH3C(O)CHC(CH2)O)(acac)2* + H*", "rev-vdW-DF2": [-0.24, 0.61, 7.1, 8.0, 8.7], "r²SCAN+rVV10": [-0.44, 0.97, 3.2, 4.8, 6.0], "optB88-vdW": [-0.18, 0.68, 6.4, 7.5, 8.2], "RPBE": [-0.1, 0.85, 4.5, 5.9, 6.9], "bonds_at_the_saddle": "C–H 1.46 Å", "log10_prefactor": 13.4}, {"step": "Co(acac)3* → Co(acac)3(g)", "rev-vdW-DF2": [2.61, 2.61, -7.3, -2.3, 1.2], "r²SCAN+rVV10": [3.41, 3.41, -15.9, -9.4, -4.8], "optB88-vdW": [2.55, 2.55, -6.7, -1.8, 1.6], "RPBE": [-1.96, 0.0, 13.0, 13.1, 13.1], "log10_prefactor": 20.6}], "SiH4*": [{"step": "SiH4* → SiH* + 3 H*, with no saddle by assumption", "values": "as above"}, {"step": "SiH4* → SiH4(g)", "rev-vdW-DF2": [1.9, 1.9, -5.7, -2.1, 0.3], "r²SCAN+rVV10": [2.02, 2.02, -7.0, -3.2, -0.6], "optB88-vdW": [1.65, 1.65, -3.0, 0.1, 2.2], "RPBE": [1.03, 1.03, 3.6, 5.5, 6.8], "log10_prefactor": 14.5}], "acac*": [{"step": "acac* → CH3C(O)CHC(CH2)O* + H*", "rev-vdW-DF2": [-0.12, 0.85, 5.8, 7.1, 8.1], "r²SCAN+rVV10": [-0.06, 0.93, 4.9, 6.4, 7.5], "optB88-vdW": [0.0, 0.94, 4.8, 6.3, 7.4], "RPBE": [0.15, 1.02, 3.9, 5.6, 6.8], "bonds_at_the_saddle": "C–H 1.54 Å", "log10_prefactor": 14.6}]}, "the_precursor_alone": {"about": "One dose and purge of the precursor on the clean face at 400 °C, in rev-vdW-DF2's simulation.", "gases_given_off_less_taken_up_per_nm2": {"H2(g)": 14, "CO(g)": 7.7, "Co(acac)3(g)": -1.3, "CO2(g)": 0.089}, "left_on_each_nm2": {"C*": 12, "C2*": 0.11}, "one_of_its_routes": "Co(acac)3(g) → Co(s) + 6 CO(g) + 21/2 H2(g) + 9 C*", "steps": [{"step": "Co(acac)3(g) → Co(acac)3*", "values": "as above"}, {"step": "Co(acac)3* → Co(acac)2* + acac*", "values": "as above"}, {"step": "Co(acac)2* → Co(CH3C(O)CHC(CH2)O)(acac)* + H*", "values": "as above"}, {"step": "Co(CH3C(O)CHC(CH2)O)(acac)* → Co(acac)* + CH3C(O)CHC(CH2)O*", "values": "as above"}, {"step": "Co(acac)* → Co(CH3C(O)CHC(CH2)O)* + H*", "rev-vdW-DF2": [-0.4, 0.44, 9.1, 9.8, 10.3], "r²SCAN+rVV10": [-0.47, 0.38, 9.8, 10.4, 10.8], "optB88-vdW": [-0.26, 0.45, 9.0, 9.7, 10.2], "RPBE": [-0.11, 0.32, 10.4, 10.9, 11.2], "bonds_at_the_saddle": "C–H 1.44 Å", "log10_prefactor": 13.7}, {"step": "Co(CH3C(O)CHC(CH2)O)* → Co* + CH3C(O)CHC(CH2)O*", "rev-vdW-DF2": [0.38, 0.68, 4.9, 6.2, 7.1], "r²SCAN+rVV10": [0.38, 0.38, 8.3, 9.0, 9.5], "optB88-vdW": [0.34, 0.62, 5.5, 6.7, 7.5], "RPBE": [0.35, 0.68, 4.8, 6.1, 7.0], "bonds_at_the_saddle": "Co–O 2.65 Å", "log10_prefactor": 12.1}, {"step": "acac* → CH3C(O)CHC(CH2)O* + H*", "values": "as above"}, {"step": "CH3C(O)CHC(CH2)O* → CH2C(O)CHC(CH2)O* + H*", "times": "3", "values": "as above"}, {"step": "CH2C(O)CHC(CH2)O* → CH2C(O)CHC(CH)O* + H*", "times": "3", "values": "as above"}, {"step": "CH2C(O)CHC(CH)O* → CH2C(O)CHC(C)O* + H*", "times": "3", "values": "as above"}, {"step": "CH2C(O)CHC(C)O* → CC(O)CHCO* + CH2*", "times": "3", "rev-vdW-DF2": [0.73, 0.98, 3.9, 5.6, 6.8], "r²SCAN+rVV10": [1.36, 1.36, -0.2, 2.2, 3.9], "optB88-vdW": [0.77, 1.02, 3.5, 5.2, 6.5], "RPBE": [0.57, 1.0, 3.7, 5.4, 6.6], "bonds_at_the_saddle": "C–C 2.04 Å", "log10_prefactor": 14.2}, {"step": "CC(O)CHCO* → OCCHCO* + C*", "times": "3", "rev-vdW-DF2": [-0.1, 0.62, 6.8, 7.9, 8.6], "r²SCAN+rVV10": [0.21, 0.81, 4.8, 6.2, 7.2], "optB88-vdW": [-0.12, 0.62, 6.8, 7.9, 8.6], "RPBE": [0.04, 0.74, 5.5, 6.8, 7.7], "bonds_at_the_saddle": "C–C 1.92 Å", "log10_prefactor": 13.3}, {"step": "OCCHCO* → CHCO* + CO*", "times": "3", "rev-vdW-DF2": [-0.78, 0.45, 9.2, 10.0, 10.6], "r²SCAN+rVV10": [-0.72, 8.6, 9.5, 10.1], "optB88-vdW": [-0.73, 0.47, 8.9, 9.8, 10.4], "RPBE": [-0.91, 0.27, 11.1, 11.5, 11.9], "bonds_at_the_saddle": "C–C 1.73 Å", "log10_prefactor": 13.9}, {"step": "CHCO* → CO* + CH*", "times": "3", "rev-vdW-DF2": [-0.47, 0.44, 8.9, 9.7, 10.2], "r²SCAN+rVV10": [-0.01, 0.66, 6.5, 7.7, 8.5], "optB88-vdW": [-0.53, 0.42, 9.1, 9.8, 10.3], "RPBE": [0.37, 9.6, 10.3, 10.7], "bonds_at_the_saddle": "C–C 1.76 Å", "log10_prefactor": 13.5}, {"step": "CO* → CO(g)", "times": "6", "rev-vdW-DF2": [1.79, 1.79, -2.8, 0.4, 2.6], "r²SCAN+rVV10": [1.69, 1.69, -1.8, 1.2, 3.3], "optB88-vdW": [1.71, 1.71, -2.0, 1.0, 3.2], "RPBE": [1.22, 1.22, 3.2, 5.3, 6.8], "log10_prefactor": 16.1}, {"step": "CH2* → CH* + H*", "times": "3", "values": "as above"}, {"step": "CH* → C* + H*", "times": "6", "values": "as above"}, {"step": "2 H* → H2*, with no saddle by assumption", "times": "21/2", "note": "Many starts of H2* fell apart as they relaxed on the learned potential PET-MAD, so the simulation lets it split and rejoin with no saddle, beside any path that has one. DFT didn't test that.", "reaction_energy_eV": {"rev-vdW-DF2": 0.81, "r²SCAN+rVV10": 0.94, "optB88-vdW": 0.78, "RPBE": 0.78}}, {"step": "H2* → H2(g)", "times": "21/2", "rev-vdW-DF2": [0.29, 0.29, 11.6, 12.0, 12.3], "r²SCAN+rVV10": [0.34, 0.34, 11.0, 11.6, 11.9], "optB88-vdW": [0.22, 0.22, 12.4, 12.7, 12.9], "RPBE": [0.02, 0.02, 13.0, 13.1, 13.1], "log10_prefactor": 14.6}, {"step": "Co* → Co(s)", "values": "as above"}]}, "by_thermodynamics": {"about": "Each reactant's most favourable overall reaction by itself or with the film, whatever its rate, among the calculated solids and this network's gases, by rev-vdW-DF2's free energy at 300 °C.", "Co(acac)3": {"reaction": "Co(acac)3(g) → Co(s) + 27/4 C(s) + 3 CO2(g) + 21/4 CH4(g)", "electronic energy, and free energy at 200, 300 and 400 °C with each gas at 1 bar, in eV": {"rev-vdW-DF2": [-3.37, -8.51, -9.47, -10.42], "r²SCAN+rVV10": [-2.88, -8.03, -8.99, -9.93], "optB88-vdW": [-3.19, -8.34, -9.3, -10.24], "RPBE": [-4.44, -9.58, -10.55, -11.49]}, "agreement": "The functionals agree on the sign at 300 °C, where they differ by up to 1.56 eV, or 16% of its mean size."}, "SiH4": {"reaction": "2 Co(s) + SiH4(g) → Co2Si(s) + 2 H2(g)", "electronic energy, and free energy at 200, 300 and 400 °C with each gas at 1 bar, in eV": {"rev-vdW-DF2": [-1.54, -2.03, -2.12, -2.22], "r²SCAN+rVV10": [-1.23, -1.73, -1.82, -1.91], "optB88-vdW": [-1.3, -1.8, -1.89, -1.98], "RPBE": [-1.2, -1.69, -1.78, -1.87]}, "agreement": "The functionals agree on the sign at 300 °C, where they differ by up to 0.34 eV, or 18% of its mean size."}}, "decomposition_in_the_gas": {"method": "Single points in Gaussian bases in our DFT code, on PBE0-D3(BJ) structures, for the single steps that a search with the learned potential OrbMol-v2 found likeliest. Saddles have transition-state theory's rates, and bonds that break without one a ceiling, from rejoining at every collision. The rates are for 10 Pa of the vapour in 100 Pa of N2, and are forward ones alone, so less is lost where the products rejoin. Surfaces, chains and routes of several steps aren't counted, and can be far faster. Against 5 measured rates of silanes' and aluminium alkyls' eliminations at high pressure, the rates were off by a mean factor of 18.1 in ωB97M-V, 19.8 in PBE0-D3(BJ) and 86.0 in r²SCAN-D4. As free-energy barriers, in ωB97M-V, 8 differences between them of over 0.2 eV (0.68 on average) were 29% off, and 100% had the right sign. So ωB97M-V missed our pass mark (tenfold, with differences under 50% off and 85% right in sign). No transition metal's rate was checked, nor the slowing at low pressure. These rates aren't in the simulation.", "Co(acac)3": {"fastest_at_400_°C": "Co(acac)3 → Co(acac)2 + acac", "doubts": ["Some of these results are doubtful; see the notes after them."], "log10 of a ceiling on the calculated channels' forward rate per second at 200, 300 and 400 °C": {"ωB97M-V": [3.7, 6.5, 6.8], "PBE0-D3(BJ)": [6.1, 6.8, 6.8], "r²SCAN-D4": [-4.1, 0.7, 4.1], "ωB97M(2)": [-4.9, 0.1, 3.5]}, "notes_on_the_results": {"doubts": ["The fastest channel, Co(acac)3 → Co(acac)2 + acac, needs a change of spin, so its real rate may be lower by many powers of ten."]}}, "SiH4": {"fastest_at_400_°C": "SiH4 → SiH2 + H2", "doubts": ["This molecule is one of the check's. At 837 °C and high pressure, ωB97M-V's rate for single molecules is 7.4 times too slow."], "log10 of the calculated channels' forward rate per second at 200, 300 and 400 °C": {"ωB97M-V": [-13.9, -9.4, -6.3], "PBE0-D3(BJ)": [-14.8, -10.2, -6.9], "r²SCAN-D4": [-15.2, -10.5, -7.2], "ωB97M(2)": [-14.9, -10.2, -7.0], "CCSD(T)": [-14.4, -9.8, -6.7]}}}}, "simulated_growth": {"about": "Simulated every 25 °C. Growth is the metal's atoms a nm² in the last cycle, and counts from 0.15. It's unlimited, as in chemical vapour deposition, if it's over 30 or if a dose of the precursor by itself still deposits over a quarter as much after 200 to 1,900 s of it, on the shared steps, which lack any traps or routes that this cycle's add. That deposit may then still be changing, by tenfold or more. What one reactant deposits otherwise is named at about that share, and etching is a net loss of the metal. Such rates assume an endless supply of gas. Self-limited growth needn't be saturated, since the cycle may clear the residues that stop a reactant by itself. A window is where growth is self-limited, the metal's share of the deposit is within 9 at.% of the film's, the precursor doesn't go on depositing with its residues, and no foreign solid is named. One is named only if it's favoured at the end of every dose (in unlimited growth, of the precursor's), among the elements and the incomplete set of compounds, nearly all binary, that were calculated. The face also has to hold over one atom a nm² of each of its foreign elements, even if only in whole ligands, so a solid may be favoured within a window too. Of several, the one that gains most for each of its atoms is named, though another may be more stable. All four functionals put every checked deposition from a halide, a carbonyl or RuO4 too far uphill, by about half of its enthalpy's mean size, so a lack of growth, or etching, may be false even where they agree.", "doubt": "With no Hubbard U, rev-vdW-DF2 forms CoO from its elements with a static energy of -1.58 eV, 32% less in size than r²SCAN+rVV10's -2.33, so it may miss an oxide. As the precursor lands, a ligand already lets go of much of its hold on the metal, so its binding includes that, and its first barriers aren't those of the whole molecule. Whether a search finds such a form is partly chance, and can make similar precursors' binding differ by over 2 eV. The precursor's carbon has no sink in the model's main runs, so any that stays shuts the face, and limits the growth by assumption. A lack of deposition by the precursor alone, or a window's upper end, is therefore no sign that it's stable. In the other limit, if its carbon can also become graphite with no barrier, which may be too easy, the precursor alone first goes on depositing at 175 °C in rev-vdW-DF2. Only bare C atoms and chains become graphite, so any other fragments can jam the face, and delay that by over 100 K. Near or below the simulated amounts of C*, DFT's layers rebuild the face or react, so their saturation is unsure, and a real face may go on reacting.", "rev-vdW-DF2": {"outcomes": {"50 to 650 °C": "no growth of Co, with solid Si favoured"}, "°C": [100, 150, 200, 250, 300, 350, 400], "Co in a cycle": [0, 0, 0, 0, 0, 0, 0], "Co from the precursor alone, with no sink for its carbon": [0, 0.0053, 0, 0, 0, 0, 0], "Co from the precursor alone, if its residues can form solids, and its carbon graphite, with no barrier": [0, 0.031, 1.4, 28, 280, 1900, 8900], "C left in broken ligands by its first dose": [12, 11, 11, 14, 13, 12, 12], "at_400_°C_where_the_cycles_give_no_growth": {"left_on_each_nm2": {"Si*": 19, "C*": 14, "C2*": 0.095}, "most_limiting_step": "The face is still slowly filling with C, of which the doses remove less than they bring."}}, "r²SCAN+rVV10": {"outcomes": {"50 °C": "no growth of Co, with solid SiO2 favoured", "75 to 650 °C": "no growth of Co, with solid Si favoured"}, "°C": [100, 150, 200, 250, 300, 350, 400], "Co in a cycle": [0, 0, 0, 0, 0, 0, 0], "Co from the precursor alone, with no sink for its carbon": [0.014, 0.0075, 0, 0, 0, 0, 0], "Co from the precursor alone, if its residues can form solids, and its carbon graphite, with no barrier": [0.014, 0.025, 0.29, 2.1, 17, 21, 8.3], "C left in broken ligands by its first dose": [5.4, 10, 12, 12, 11, 10, 9.0], "at_400_°C_where_the_cycles_give_no_growth": {"left_on_each_nm2": {"Si*": 19, "C2*": 4.5, "C*": 0.47}, "most_limiting_step": "The face is still slowly filling with C, of which the doses remove less than they bring."}}, "optB88-vdW": {"outcomes": {"50 to 650 °C": "no growth of Co, with solid Si favoured"}, "°C": [100, 150, 200, 250, 300, 350, 400], "Co in a cycle": [0, 0, 0, 0, 0, 0, 0], "Co from the precursor alone, with no sink for its carbon": [0, 0, 0, 0, 0, 0, 0], "Co from the precursor alone, if its residues can form solids, and its carbon graphite, with no barrier": [0.0068, 0.15, 5.7, 88, 420, 65, 2.2], "C left in broken ligands by its first dose": [11, 11, 12, 12, 11, 10, 12], "at_400_°C_where_the_cycles_give_no_growth": {"left_on_each_nm2": {"Si*": 19, "C*": 12, "C2*": 0.27}, "most_limiting_step": "The face is still slowly filling with C, of which the doses remove less than they bring."}}, "RPBE": {"outcomes": {"50 to 650 °C": "no growth of Co, with solid Si favoured"}, "°C": [100, 150, 200, 250, 300, 350, 400], "Co in a cycle": [0, 0, 0, 0, 0, 0, 0], "Co from the precursor alone, with no sink for its carbon": [0, 0, 0, 0, 0, 0, 0], "Co from the precursor alone, if its residues can form solids, and its carbon graphite, with no barrier": [0, 0, 0, 0, 0, 0, 0], "C left in broken ligands by its first dose": [0, 0, 0, 0, 0, 0, 0], "at_400_°C_where_the_cycles_give_no_growth": {"left_on_each_nm2": {"Si*": 19}}}, "rev-vdW-DF2, if every adsorbate crowds every other": {"50 to 75 °C": "no growth of Co, with solid SiO2 favoured", "100 to 125 °C": "no growth of Co, with solid C favoured", "150 to 650 °C": "no growth of Co, with solid CoSi favoured"}}, "one_simulated_cycle": {"about": "Cycle 100 of rev-vdW-DF2's simulation at 400 °C, on each nm². Only the largest amounts are given.", "doses": [{"dose": "Co(acac)3", "gases_given_off_less_taken_up": {}, "left_after_its_purge": {"Si*": 19, "C*": 14, "C2*": 0.095}}, {"dose": "SiH4", "gases_given_off_less_taken_up": {}, "left_after_its_purge": {"Si*": 19, "C*": 14, "C2*": 0.095}}]}, "simulated_window_up_to_400_°C": {"rev-vdW-DF2": "none", "r²SCAN+rVV10": "none", "optB88-vdW": "none", "RPBE": "none", "agreement": "No functional has one.", "rev-vdW-DF2, if every adsorbate crowds every other": "none"}}